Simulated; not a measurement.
{"formula": "TlCaRhF6", "space_group": "Imma", "property": "orbital make-up of the electronic states", "method": {"name": "r²SCAN, with Löwdin's projections of the states", "program": "our DFT code", "known_error": "In our tests on 61 crystals, our DFT code and VASP agreed within 0.05 eV on a centre and 1 point on a share nine times in ten, but another choice of orbitals often changes a share by 10 to 60% of itself, and typically moves a centre by 0.1 eV, or by 0.3 for an early metal's d and 0.7 for a metal's p."}, "notes": ["Our DFT code projects the states on free atoms' orbitals, made orthogonal by Löwdin's method, and our own script averages over energy, so counts and shares are approximate.", "A shell's centre is the mean energy of the middle 80% of its filled states, over all its element's atoms, and its marks are the means around their 10% and 90% points. Its count includes its share of the bonds, so a formally empty shell has one too.", "What a shell has below the lowest energy that is counted, as in the 2s bands of N, O and F, is left out, so its count can be short.", "Energies are from the valence-band top, and states are counted down to −12 eV, or −17 for Tl 6s. A shell may have gaps between its marks, so its centre is a mean and needn't be a level. Weight in a distant band can pull a mark far out, and the centre too.", "The shares of the highest filled and the lowest empty state are means over any states that are degenerate with them. Those within 0.3 eV can differ, since a flatter band nearby can outweigh that state.", "The rest of the states lies in shells that aren't named, such as most elements' outer s, or in no orbital, as between the atoms. Most metals' empty p shells aren't projected on, so their neighbours' counts and shares take in part of that weight.", "The empty d shell of Ca is projected on for the shares, and not for the counts.", "The d shell of Ca is wide enough to take in part of the neighbours' states, so its weight in the filled states can be too high.", "These states are calculated without spin–orbit coupling, which would split Tl 6p.", "The remaining notes are on the crystal's structure and ground state.", "In our tests on compounds of Rh, Ir, Pd, Pt or Au with oxygen or a halogen, the gap in r²SCAN was typically 30 to 50% narrower than HSE06's, which may itself be too wide."], "values": {"filled_shells": {"Tl 6s": {"electrons_per_atom": 1.9, "centre_eV": -3.94, "lower_mark_eV": -5.7, "upper_mark_eV": -2.7}, "Tl 6p": {"electrons_per_atom": 0.3, "centre_eV": -4.01, "lower_mark_eV": -5.6, "upper_mark_eV": -1.5}, "Rh 4d": {"electrons_per_atom": 7.0, "centre_eV": -2.03, "lower_mark_eV": -6.2, "upper_mark_eV": -0.2}, "F 2p": {"electrons_per_atom": 5.6, "centre_eV": -4.25, "lower_mark_eV": -6.0, "upper_mark_eV": -2.8}}, "shares_within_0.3_eV_of_the_valence_band_top_percent": {"Rh 4d": 73, "F 2p": 24, "Tl 6p": 1, "the rest": 1}, "shares_within_0.3_eV_of_the_conduction_band_bottom_percent": {"Rh 4d": 71, "F 2p": 21, "the rest": 7}, "shares_of_the_highest_filled_state_percent": {"Rh 4d": 72, "F 2p": 27, "the rest": 1}, "shares_of_the_lowest_empty_state_percent": {"Rh 4d": 72, "F 2p": 20, "Ca 3d": 1, "the rest": 7}}, "structure": {"cell": {"a": 7.422, "b": 7.699, "c": 11.334}, "sites": [["Tl", "4e", 0, 0.25, 0.6818], ["Ca", "4a", 0, 0, 0], ["Rh", "4c", 0.25, 0.25, 0.25], ["F", "4e", 0, 0.25, 0.3126], ["F", "4e", 0, 0.25, 0.904], ["F", "16j", 0.2094, 0.0614, 0.1352]], "relaxed_in": "r²SCAN", "starting_structure": "a calculated one from the Alexandria database"}, "ground_state": {"method": "r²SCAN", "program": "our DFT code", "energy_above_hull_meV_per_atom": 65, "magnetic_order": "none"}, "run_times": {"this_property": ["Our DFT code, r²SCAN single point with density of states, 2 runs (18 atoms, 5×5×5 k-mesh, 10×10×10 k-mesh for the density of states): 35 to 47 s each on 16 vCPUs (Intel Xeon).", "Of these, the runs added for the analysis of the shells (methods run: r²SCAN) used 13 vCPU-minutes.", "Of these, the runs added for the analysis of the band edges (methods run: r²SCAN) used 9.3 vCPU-minutes.", "A calculation may also rest on runs that weren't added for it."]}}